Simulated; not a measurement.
{"formula": "ThMg2", "space_group": "P6_3/mmc", "property": "plasma frequency and Fermi velocity", "method": {"name": "r²SCAN", "program": "The DFT code and BoltzTraP2 26.3.1", "known_error": "In our tests on 28 metals, its plasma frequencies missed the measured ones by 13% in the median and were mostly too high, most of all in the magnets Fe and FeSn, at 1.7 and 2.6 times the measured."}, "notes": ["BoltzTraP2 interpolated the bands from 3751 irreducible k-points. The sums over the Fermi surface are at 300 K, without spin–orbit coupling. The plasma frequency is Drude's, unscreened. All electrons are taken to have one mean free path λ, which isn't calculated. Correlations that make electrons heavier are left out."], "values": {"plasma_frequency_eV": 2.39, "rms_fermi_velocity_1e5_m_per_s": 2.67, "resistivity_times_mean_free_path_1e-16_ohm_m2": 25.6, "lowest_plasma_frequency_eV": 2.26, "highest_plasma_frequency_eV": 2.63, "resistivity_times_mean_free_path_along_best_axis_1e-16_ohm_m2": 21.5, "resistivity_times_mean_free_path_along_worst_axis_1e-16_ohm_m2": 28.3}, "structure": {"cell": {"a": 6.094, "c": 19.459}, "sites": [["Th", "4e", 0, 0, 0.0899], ["Th", "4f", "1/3", "2/3", 0.1584], ["Mg", "4f", "1/3", "2/3", 0.6263], ["Mg", "6g", 0.5, 0, 0], ["Mg", "6h", 0.8389, 0.6778, 0.25]], "relaxed_in": "r²SCAN", "starting_structure": "a calculated one from the Materials Project"}, "ground_state": {"method": "r²SCAN", "program": "dft", "energy_above_hull_meV_per_atom": 3, "magnetic_order": "none"}, "notes_on_the_results": {"notes": ["The plasma frequency is 2.26 eV in the ab plane and 2.63 along c, with a root mean square of 2.39. On their own k-mesh, these sums have 0.80 states per eV and atom at the Fermi level.", "The resistivity times λ is 28.3 × 10⁻¹⁶ Ω m² in the ab plane and 21.5 along c, with a harmonic mean of 25.6."]}, "run_times": {"this_property": ["r²SCAN single point with band energies, 17 runs (24 atoms, 98 k-points): from 17 s (bands at 20 k-points) to 2.9 min (bands at 938 k-points) on 16 vCPUs, summing to 27 min.", "BoltzTraP2, band interpolation and Boltzmann transport, 6 runs (24 atoms): from 3 s (16 bands, 20 irreducible k-points) to 23 s (17 bands, 1,408 irreducible k-points) on 4 vCPUs (Intel Xeon), summing to 44 s.", "BoltzTraP2, band interpolation and Boltzmann transport (24 atoms, 17 bands, 3,751 irreducible k-points): 92 s on 32 vCPUs (AMD EPYC).", "Together these used 8.1 vCPU-hours."]}}